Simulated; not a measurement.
{"formula": "Mg2Mn3ScS8", "space_group": "C2/m", "property": "phonon spectrum", "method": {"name": "harmonic phonons by finite displacements in r²SCAN", "program": "Our DFT code for the forces and phonopy 4.13 for the interpolation, with our own scripts for the force constants and sums", "known_error": "In our tests of r²SCAN, 11 of 136 crystals with a measured structure had an imaginary mode, and in 7 crystals whose lowest mode was at 20i to 73i cm⁻¹, VASP's lay within 9 cm⁻¹ of it."}, "notes": ["The force constants are from frozen waves at 6 distinct wavevectors, on a superlattice that is at least 14 Å across.", "The electrons are smeared by 0.15 eV, which weakens any anomaly that comes from the Fermi surface.", "The zone's boundary is listed only where a wave doubles the cell.", "The forces are those of its calculated ferrimagnetic order at 0 K.", "The k-points can move a metal's low modes far: in our tests a denser mesh raised one by half in one metal, and made a large imaginary one real in another.", "The dispersion's lines are in the reciprocal axes of the conventional cell, and run from Γ up to the wave that doubles the primitive cell. A point with * is interpolated, which is least sure for the lowest branches, and can make a real mode imaginary.", "A negative frequency is an imaginary one.", "Wavevectors q are in the reciprocal axes of the conventional cell.", "The remaining notes are on the crystal's structure and ground state.", "r²SCAN can give a metal moments that are too large, or that the real one lacks, and can choose the wrong order."], "caution": "Some of these results are doubtful; see the notes after them.", "structure": {"cell": {"a": 12.43, "b": 7.504, "c": 7.506, "beta": 127.13}, "sites": [["Mg", "4i", 0.376, 0, 0.6318], ["Mn", "2a", 0, 0, 0], ["Mn", "4e", 0.25, 0.25, 0], ["Sc", "2c", 0, 0, 0.5], ["S", "4i", 0.2367, 0, 0.2243], ["S", "4i", 0.2551, 0, 0.7937], ["S", "8j", 0.0114, 0.2298, 0.7651]], "relaxed_in": "r²SCAN", "starting_structure": "a calculated one from the Alexandria database"}, "values": {"has_imaginary_modes": true, "most_imaginary_frequency_cm-1": -75, "most_imaginary_at": "Γ", "highest_frequency_cm-1": 382, "optical_frequencies_at_gamma_cm-1": [-75, 86, 105, 108, 112, 112, 115, 118, 120, 135, 152, 169, 172, 193, 196, 201, 208, 222, 224, 225, 239, 245, 250, 254, 262, 275, 281, 297, 300, 303, 304, 339, 344, 354, 355, 358, 362, 367, 367], "frequencies_at_zone_boundary_cm-1": {"q = (1, 0, 0)": [-44, 64, 78, 97, 98, 101, 117, 129, 132, 134, 135, 138, 147, 165, 176, 180, 192, 194, 199, 209, 216, 216, 218, 231, 232, 250, 254, 255, 263, 274, 285, 292, 300, 312, 337, 340, 351, 354, 358, 362, 365, 369], "q = (1, 0, 1/2)": [28, 58, 58, 86, 90, 113, 127, 127, 133, 136, 141, 144, 160, 161, 184, 186, 194, 195, 203, 203, 220, 223, 224, 234, 238, 239, 253, 255, 256, 265, 273, 285, 297, 303, 336, 342, 356, 357, 364, 366, 370, 377], "q = (1/2, 1/2, 0)": [46, 48, 57, 89, 95, 111, 118, 121, 132, 137, 141, 148, 157, 159, 175, 180, 182, 193, 198, 210, 217, 222, 226, 227, 240, 241, 248, 261, 265, 273, 279, 292, 302, 305, 337, 345, 346, 351, 355, 372, 374, 379], "q = (0, 0, 1/2)": [51, 60, 62, 79, 104, 118, 118, 126, 136, 136, 137, 140, 148, 162, 173, 185, 192, 197, 199, 208, 208, 220, 221, 238, 240, 253, 255, 260, 263, 266, 272, 288, 308, 317, 333, 349, 351, 354, 361, 364, 371, 372], "q = (1/2, 1/2, 1/2)": [71, 79, 86, 91, 106, 115, 128, 130, 133, 139, 140, 156, 156, 166, 173, 175, 181, 192, 198, 204, 212, 218, 222, 226, 236, 249, 249, 256, 267, 283, 291, 295, 304, 306, 332, 341, 347, 348, 360, 361, 377, 382]}, "dispersion_cm-1": {"(ζ, 0, 0)": {"ζ = 0": [-75, 0, 0, 0, 86, 105, 108, 112, 112, 115, 118, 120, 135, 152, 169, 172, 193, 196, 201, 208, 222, 224, 225, 239, 245, 250, 254, 262, 275, 281, 297, 300, 303, 304, 339, 344, 354, 355, 358, 363, 367, 367], "ζ = 1/2*": [-56, 53, 57, 85, 87, 96, 113, 118, 121, 127, 129, 132, 135, 136, 183, 187, 192, 208, 208, 210, 220, 223, 226, 229, 231, 242, 254, 254, 273, 277, 281, 300, 302, 305, 333, 342, 355, 355, 360, 365, 366, 370], "ζ = 1": [-44, 64, 78, 97, 98, 101, 117, 129, 132, 134, 135, 138, 147, 165, 176, 180, 192, 194, 199, 209, 216, 216, 218, 231, 232, 250, 254, 255, 263, 274, 285, 292, 300, 312, 337, 340, 351, 354, 358, 362, 365, 369]}, "(0, ζ, 0)": {"ζ = 0": [-75, 0, 0, 0, 86, 105, 108, 112, 112, 115, 118, 120, 135, 152, 169, 172, 193, 196, 201, 208, 222, 224, 225, 239, 245, 250, 254, 262, 275, 281, 297, 300, 303, 304, 339, 344, 354, 355, 358, 363, 367, 367], "ζ = 1/2*": [-15, 71, 81, 90, 98, 105, 111, 123, 128, 129, 135, 139, 159, 170, 175, 176, 177, 195, 196, 203, 212, 215, 224, 224, 242, 250, 251, 261, 273, 276, 289, 294, 298, 305, 341, 342, 347, 352, 355, 361, 376, 379], "ζ = 1": [-44, 64, 78, 97, 98, 101, 117, 129, 132, 134, 135, 138, 147, 165, 176, 180, 192, 194, 199, 209, 216, 216, 218, 231, 232, 250, 254, 255, 263, 274, 285, 292, 300, 312, 337, 340, 351, 354, 358, 362, 365, 369]}, "(0, 0, ζ)": {"ζ = 0": [-75, 0, 0, 0, 86, 105, 108, 112, 112, 115, 118, 120, 135, 152, 169, 172, 193, 196, 201, 208, 222, 224, 225, 239, 245, 250, 254, 262, 275, 281, 297, 300, 303, 304, 339, 344, 354, 355, 358, 363, 367, 367], "ζ = 1/4*": [24, 35, 39, 86, 93, 100, 107, 117, 119, 124, 128, 133, 139, 144, 174, 178, 193, 201, 204, 213, 215, 224, 228, 230, 239, 246, 256, 265, 270, 270, 288, 299, 306, 307, 337, 343, 355, 355, 359, 365, 367, 369], "ζ = 1/2": [51, 60, 62, 79, 104, 118, 118, 126, 136, 136, 137, 140, 148, 162, 173, 185, 192, 197, 199, 208, 208, 220, 221, 238, 240, 253, 255, 260, 263, 266, 272, 288, 308, 317, 333, 349, 351, 354, 361, 364, 371, 372]}}, "density_of_states": {"bin_width_cm-1": 20, "percent_of_modes": [0, 1, 2, 3, 5, 6, 9, 6, 5, 7, 7, 9, 7, 6, 5, 4, 2, 9, 8, 0], "percent_imaginary": 0.5}, "mean_frequency_cm-1": null, "zero_point_energy_meV_per_atom": null, "vibrational_entropy_J_per_K_mol_atoms": null, "isochoric_heat_capacity_J_per_K_mol_atoms": null}, "ground_state": {"method": "r²SCAN", "program": "our DFT code", "energy_above_hull_meV_per_atom": 64, "magnetic_order": "ferrimagnetic"}, "notes_on_the_results": {"notes": ["The imaginary modes weren't calculated again with more k-points, although too few can make one where the bands are steep.", "There are imaginary modes at 2 of the 6 wavevectors that were calculated. The lowest calculated mode is 75i cm⁻¹ at Γ. It has 97% of its kinetic energy on S. S moves furthest. So in r²SCAN the crystal would distort at 0 K, but that functional can invent such a mode in a magnetic metal. In our test it gave a stable ferromagnet (hcp Co) a mode of about 250i cm⁻¹ in two codes, where PBEsol has a real one at 266 cm⁻¹.", "The sums over the modes don't count as values, since they need every mode to be real. With every imaginary mode, which is 0.5% of all, taken as a real one of the same size, the sums over the zone give a mean frequency of 218 cm⁻¹, a zero-point energy of 40.6 meV per atom, and at 298 K an entropy of 28.0 and a heat capacity of 22.5 J/(K·mol of atoms). The lowest gap in the spectrum runs from 317 to 325 cm⁻¹.", "It's calculated as a metal, without LO–TO splitting, so if the real crystal has a gap, the top of each band of modes may be too low.", "The remaining notes are on the crystal's structure and ground state.", "The crystal's relaxation began in space group R-3m with 14 atoms in the primitive cell, and didn't keep that symmetry.", "Against the structure on which the magnetic orders were first compared, the lowest one's relaxation strains the crystal by up to 4.7% and shifts atoms by up to 0.12 Å.", "The ground state's bands, in r²SCAN, touch or overlap only slightly, and that functional can close a real gap."]}, "run_times": {"this_property": ["Our DFT code, r²SCAN single point, 119 runs (spin-polarised): from 20 s (14 atoms, 192 k-points) to 6.6 min (28 atoms, 96 k-points) on 16 vCPUs, summing to 3.2 h.", "phonopy, phonon spectrum and thermal properties from given force constants (14 atoms): 2 s on 4 vCPUs (AMD EPYC).", "phonopy, phonon density of states from given force constants (14 atoms): 2 s on 4 vCPUs (AMD EPYC).", "phonopy, phonon dispersion from given force constants (14 atoms): 2 s on 4 vCPUs (AMD EPYC).", "Together these used 52 vCPU-hours."]}}